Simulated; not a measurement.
{"formula": "Yb3Rh4Ge13", "space_group": "Pm-3n", "property": "electric field gradients and quadrupole couplings", "method": {"name": "r²SCAN", "program": "dft", "known_error": "In our tests on 74 crystals, 83 quadrupole couplings of various elements lay typically 10% from the measured ones, and within 25% four times in five, though small ones can be far off."}, "notes": ["The gradients are for atoms at rest. Vzz is the tensor's principal value of largest size. A coupling is the size of eQVzz/h, for the isotope's tabulated quadrupole moment Q (Stone, IAEA, INDC(NDS)-0833, 2021). A site's number counts its element's sites in the structure's order.", "Spin–orbit coupling is left out, which can move the gradients at and beside Yb. In our tests it moved some heavy elements' by next to nothing, and Bi's in Bi₂Se₃ by over half.", "The remaining notes are on the crystal's structure and ground state.", "r²SCAN binds trivalent Yb too weakly, by about 0.6 eV for each Yb atom beyond its usual error, and divalent YbCl₂ by 0.4, in our tests against measurement. It also puts Yb's filled 4f levels too high, which narrows the gap of a compound of divalent Yb or closes it."], "caution": "Some of these results are doubtful; see the notes after them.", "structure": {"cell": {"a": 8.958}, "sites": [["Yb", "6c", 0.25, 0, 0.5], ["Rh", "8e", 0.25, 0.25, 0.25], ["Ge", "2a", 0, 0, 0], ["Ge", "24k", 0, 0.1449, 0.3038]], "relaxed_in": "r²SCAN", "starting_structure": "a calculated one from the Materials Project"}, "values": {"sites": {"Yb": {"Vzz_1e21_V_per_m2": null}, "Rh": {"Vzz_1e21_V_per_m2": 3.25, "asymmetry": 0.0}, "Ge1": {"Vzz_1e21_V_per_m2": 0.0}, "Ge2": {"Vzz_1e21_V_per_m2": 15.5, "asymmetry": 0.67, "Vzz_axis": "at 88° to its shortest bond (to Rh)", "isotope": "73Ge", "quadrupole_coupling_size_MHz": 73.5, "highest_NQR_line_MHz": 11.8}}}, "ground_state": {"method": "r²SCAN", "program": "dft", "energy_above_hull_meV_per_atom": 64, "magnetic_order": "none"}, "notes_on_the_results": {"notes": ["In 10²¹ V/m², Vzz comes out as +16.9 (asymmetry 0.00) at Yb. That isn't given as a value, since the f shell may be partly filled, and this calculation can't be relied on for which of its orbitals are filled.", "By Löwdin's projections, Ge2's p orbital along the axis of Vzz holds 0.71 electrons, and the two across it 0.94 each on average. These counts move charge from anions to cations, so they compare only between sites with like neighbours, and to about 0.03 electron. In our tests such counts followed large changes of a gradient, but not always those of about 10%.", "At Rh, a coarser mesh of k-points may change the gradient by up to a quarter, or by 0.04 × 10²¹ V/m² where it is small.", "The remaining notes are on the crystal's structure and ground state.", "Spin–orbit coupling takes the ground state's density of states at the Fermi level from 0.54 to 1.02 per eV per atom. So large a change may come from a sharp peak, and is then unreliable."]}, "run_times": {"this_property": ["r²SCAN single point with electric field gradients, 2 runs (40 atoms): 56 s (5×5×5 k-mesh) and 58 s (128 k-points) on 16 vCPUs (Intel Xeon).", "r²SCAN single point (40 atoms, 128 k-points): 2.0 min on 16 vCPUs (Intel Xeon).", "Together these used 62 vCPU-minutes."]}}